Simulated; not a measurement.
{"formula": "Cs3AgHg2Cl8", "space_group": "P-3m1", "property": "relaxed structure and formation energy", "method": {"name": "r²SCAN+rVV10", "program": "dft"}, "notes": ["A learned potential took the relaxation's first steps, and DFT finished it. No distortion of lower symmetry was looked for, except any that an order of spins or orbitals brings, so the crystal may be unstable against one.", "The values with spin–orbit coupling rest on a further run, with no atom moved. All the others leave it out.", "The hull is built from a list of measured and predicted phases of these elements, in the same method. Most of those were relaxed by a learned potential and then loosely by DFT, which in a few left the potential's cell as it was.", "In our tests the cohesive energies of 22 transition metals missed by 0.4 eV per atom on average, and a compound carries its elements' errors in proportion.", "A label such as Cs1 counts that element's sites, in the structure's order.", "The formation energy is relative to bcc Cs, fcc Ag, solid Hg and Cl₂ molecules.", "Our list of phases has no other structure of this formula, so none was compared.", "r²SCAN+rVV10 puts Cu's and Ag's filled d levels too high, so such a compound's gap is typically 1 to 2 eV too narrow, and can close."], "structure": {"cell": {"a": 7.286, "c": 9.787}, "sites": [["Cs", "1a", 0, 0, 0], ["Cs", "2d", "1/3", "2/3", 0.3936], ["Ag", "1b", 0, 0, 0.5], ["Hg", "2d", "1/3", "2/3", 0.8128], ["Cl", "2d", "1/3", "2/3", 0.0575], ["Cl", "6i", 0.1602, 0.8398, 0.6798]], "relaxed_in": "r²SCAN+rVV10", "before_relaxation": {"source": "a calculated one from the Alexandria database", "space_group": "P-3m1", "cell": {"a": 7.595, "c": 9.941}, "sites": [["Cs", "1a", 0, 0, 0], ["Cs", "2d", "1/3", "2/3", 0.3832], ["Ag", "1b", 0, 0, 0.5], ["Hg", "2d", "1/3", "2/3", 0.799], ["Cl", "2d", "1/3", "2/3", 0.044], ["Cl", "6i", 0.1607, 0.8393, 0.6753]]}}, "values": {"formation_energy_eV_per_atom": -1.475, "energy_above_hull_meV_per_atom": 32, "cohesive_energy_eV_per_atom": 2.72, "band_gap_eV": 1.84, "gap_is_direct": true, "least_direct_gap_eV": 1.84, "density_g_per_cm3": 4.4, "volume_Å3_per_atom": 32.14, "magnetic_order": "none", "formation_energy_with_spin_orbit_eV_per_atom": -1.474, "band_gap_with_spin_orbit_eV": 1.78, "least_direct_gap_with_spin_orbit_eV": 1.78, "dimensions_of_bonding": 3, "is_polar": false, "nearest_neighbours_Å": {"Hg–Cl": 2.4, "Ag–Cl": 2.68, "Cs–Cl": 3.29}, "neighbours": {"Cs1": "12 Cl (6 at 3.73 and 6 at 4.24 Å) [CsCl₁₂ icosahedron]", "Cs2": "10 Cl (1 at 3.29, 3 at 3.55 and 6 at 3.71 Å)", "Ag": "6 Cl at 2.68 Å [AgCl₆ octahedron, angles 82 to 98°]", "Hg": "4 Cl (1 at 2.40 and 3 at 2.54 Å) [HgCl₄ tetrahedron, angles 96 to 121°]", "Cl1": "1 Hg at 2.40 Å and 4 Cs (1 at 3.29 and 3 at 4.24 Å)", "Cl2": "1 Hg at 2.54 Å, 1 Ag at 2.68 Å (Hg–Cl–Ag 170°) and 4 Cs (1 at 3.55, 2 at 3.71 and 1 at 3.73 Å)"}, "lowest_mixture_of_other_formulas": [{"formula": "CsHgCl3", "space_group": "P3_2", "share_of_atoms": 0.714, "formation_energy_eV_per_atom": -1.502, "structure_is_from": "the Materials Project"}, {"formula": "CsAgCl2", "space_group": "Cmcm", "share_of_atoms": 0.286, "formation_energy_eV_per_atom": -1.518, "structure_is_from": "the Materials Project"}], "energy_above_that_mixture_meV_per_atom": 32}, "notes_on_the_results": {"notes": ["Through its 6 Cl, Ag shares corners with 6 Hg. Through its 4 Cl, Hg shares corners with 3 Ag. That count leaves out Cs.", "No moments survive from a start with parallel spins.", "The band gap is direct, at Γ."], "on_the_method": {"known_error": "On compounds with a large volume per atom in our tests, it missed measured formation enthalpies by 0.06 eV per atom and volumes by 1.7% on average. Its competing phases and elements may have used any of our builds. Put on one zero, their energies agreed within 0.13 meV per atom in nine of ten, but about one magnetic run in fifty ended in another state."}}, "run_times": {"relaxation_and_ground_state": ["The learned potential PET-MAD, first guess at the structure, which DFT may not use (14 atoms): 7 s on 4 vCPUs (AMD EPYC).", "r²SCAN+rVV10 single point, 3 runs (14 atoms): from 11 s (18 k-points) to 41 s (18 k-points, spin-polarised) on 4 vCPUs (Intel Xeon), summing to 73 s.", "r²SCAN+rVV10 relaxation (14 atoms, 18 k-points, 6 steps): 53 s on 4 vCPUs (Intel Xeon).", "r²SCAN+rVV10 single point with band energies (14 atoms, 36 k-points, bands at 24 k-points): 8 s on 16 vCPUs (Intel Xeon).", "r²SCAN+rVV10 single point with band energies (14 atoms, 36 k-points, bands at 8 k-points): 18 s on 4 vCPUs (Intel Xeon).", "r²SCAN+rVV10+SOC single point with band energies (14 atoms, 18 k-points, bands at 8 k-points): 17 s on 16 vCPUs (Intel Xeon).", "Together these used 17 vCPU-minutes."]}}